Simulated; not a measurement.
{"formula": "C7H8Br3N", "space_group": "P2_1/c", "property": "effective masses", "method": {"name": "r²SCAN+rVV10 without spin–orbit coupling or phonons, as the bare bands' conductivity masses, averaged over each edge's carriers at 300 K", "program": "The DFT code and BoltzTraP2 26.3.1"}, "notes": ["A carrier's mass is the harmonic mean over directions.", "The distance to the next band is the least at one k-point, among the states within 0.1 eV of the edge.", "A density-of-states mass gives the effective density of states at 300 K, and can lie under the conductivity mass where a band isn't parabolic.", "Coordinates of k are in the reciprocal axes of the conventional cell.", "The remaining notes are on the crystal's structure and ground state.", "In a crystal of molecules, the gap in r²SCAN+rVV10 was typically 35 to 45% narrower than by G₀W₀ in our tests."], "caution": "Some of these results are doubtful; see the notes after them.", "values": {"electron_mass_mₑ": 8.9, "electron_masses_by_direction_mₑ": {"at 13° from the normal to the ab plane": 5.3, "along b": 12, "at 13° from a": 16}, "electron_density_of_states_mass_mₑ": 7.3, "effective_density_of_conduction_states_at_300_K_per_cm3": 4.9e+20, "conduction_bottom_at": "zone-boundary point k = (0.5, 0, 0)", "distance_to_the_next_conduction_band_eV": 0.0, "hole_mass_mₑ": 18, "hole_masses_by_direction_mₑ": {"at 17° from the normal to the ab plane": 16, "along b": 17, "at 17° from a": 22}, "hole_density_of_states_mass_mₑ": 11, "effective_density_of_valence_states_at_300_K_per_cm3": 9.5e+20, "valence_top_at": "near k = (0.11, 0, −0.28)", "distance_to_the_next_valence_band_eV": 0.0}, "structure": {"cell": {"a": 7.406, "b": 14.937, "c": 8.618, "beta": 98.84}, "sites": [["C", "4e", 0.0046, 0.1769, 0.3296], ["C", "4e", 0.1061, 0.609, 0.2412], ["C", "4e", 0.1998, 0.166, 0.3933], ["C", "4e", 0.2473, 0.7224, 0.7016], ["C", "4e", 0.2906, 0.6258, 0.2897], ["C", "4e", 0.3048, 0.6285, 0.6846], ["C", "4e", 0.3619, 0.7105, 0.2703], ["H", "4e", 0.0177, 0.1911, 0.8971], ["H", "4e", 0.0478, 0.5439, 0.2577], ["H", "4e", 0.2115, 0.5902, 0.5997], ["H", "4e", 0.2618, 0.1119, 0.3359], ["H", "4e", 0.2755, 0.2284, 0.3941], ["H", "4e", 0.3792, 0.573, 0.3441], ["H", "4e", 0.445, 0.623, 0.6618], ["H", "4e", 0.5048, 0.725, 0.3108], ["N", "4e", 0.0701, 0.742, 0.6531], ["Br", "4e", 0.2145, 0.1318, 0.6176], ["Br", "4e", 0.2317, 0.0945, 0.9929], ["Br", "4e", 0.3006, 0.5683, 0.8875]], "relaxed_in": "r²SCAN+rVV10", "starting_structure": "a measured one from the Crystallography Open Database"}, "ground_state": {"method": "r²SCAN+rVV10", "program": "dft", "energy_above_hull_meV_per_atom": 160, "magnetic_order": "none"}, "notes_on_the_results": {"notes": ["HSE06 puts the valence top at Γ, so the holes' masses may differ from these."], "on_the_method": {"known_error": "We have no test on crystals of molecules or on bands as narrow as its electrons' and holes', whose masses depend strongly on the functional, and whose real carriers often hop as small polarons."}}, "run_times": {"this_property": ["r²SCAN+rVV10 single point with band energies, 6 runs (76 atoms, 12 k-points): from 17 s (bands at 2 k-points) to 3.4 min (bands at 320 k-points) on 16 vCPUs (Intel Xeon), summing to 9.8 min.", "BoltzTraP2, band interpolation and Boltzmann transport (76 atoms, 16 bands, 234 irreducible k-points): 5 s on 4 vCPUs (AMD EPYC).", "Together these used 2.6 vCPU-hours."]}}